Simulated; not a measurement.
{"formula": "NaSnP", "space_group": "P6_3mc", "property": "Seebeck coefficient against doping and temperature", "of": {"carriers": "electrons"}, "method": {"name": "Boltzmann equation at a constant relaxation time, on r²SCAN's bands with spin–orbit coupling and without rVV10", "program": "The DFT code and BoltzTraP2 26.3.1", "known_error": "In our tests on 18 doped crystals with gaps under 1 eV in r²SCAN, it missed 76 measured coefficients by 24 μV/K in the median, and nine in ten by under 100. Our checks add no k-points between the lines that a note describes, so a value can occasionally be off by several times what they show, above all where many bands cross near an edge, as in a supercell."}, "notes": ["Each mass is that of one parabolic band with as many electrons and the same conductivity or Seebeck coefficient. Those are of the electrons alone, and count the undoped crystal's own among them.", "The values without an axis are for grains of all orientations side by side.", "While one sign of carrier conducts, the coefficient depends on how the relaxation time changes with energy, and not on its length. The second set of values has scattering in proportion to the density of states, which in doped crystals missed measurements by more, nearly always falling short, and sometimes had the wrong sign.", "The highest power factor is sought among the dopings of 10¹⁷ to 10²¹ per cm³ that give the coefficient the carriers' own sign, and leave the Fermi level within 0.5 eV of the gap.", "Doping only moves the Fermi level in the static crystal's bands, which is crude at 10²¹ per cm³. Phonon drag and polarons are left out, and whether the crystal can be so doped or so heated isn't calculated."], "caution": "Some of these results are doubtful; see the notes after them.", "values": {"net_doping_per_cm3": [1e+18, 1e+19, 1e+20, 1e+21], "seebeck_coefficient_microvolt_per_K": {"300 K": [-481, -289, -128, -33], "600 K": [-587, -391, -205, -64], "900 K": [-357, -440, -255, -93]}, "seebeck_coefficient_with_scattering_by_density_of_states_microvolt_per_K": {"300 K": [-402, -213, -77, -20], "600 K": [-513, -319, -145, -37], "900 K": [-380, -376, -194, -52]}, "seebeck_coefficient_by_axis_microvolt_per_K": {"a": {"300 K": [-480, -288, -126, -32], "600 K": [-586, -389, -203, -64], "900 K": [-548, -444, -253, -94]}, "c": {"300 K": [-486, -294, -132, -35], "600 K": [-590, -399, -212, -66], "900 K": [8, -427, -261, -92]}}, "conductivity_over_relaxation_time_1e18_per_ohm_m_s": {"300 K": [0.091, 0.9, 8.7, 70], "600 K": [0.085, 0.85, 8.2, 69], "900 K": [0.15, 0.8, 7.7, 66]}, "conductivity_over_relaxation_time_by_axis_1e18_per_ohm_m_s": {"a": {"300 K": [0.11, 1.1, 10, 80], "600 K": [0.1, 0.99, 9.6, 78], "900 K": [0.15, 0.93, 9.0, 75]}, "c": {"300 K": [0.056, 0.56, 5.6, 51], "600 K": [0.056, 0.55, 5.5, 50], "900 K": [0.16, 0.55, 5.3, 47]}}, "undoped_seebeck_coefficient_microvolt_per_K": {"600 K": -174, "900 K": -127}, "undoped_seebeck_coefficient_with_scattering_by_density_of_states_microvolt_per_K": {"600 K": -406, "900 K": -221}, "undoped_seebeck_coefficient_by_axis_microvolt_per_K": {"a": {"600 K": -714, "900 K": -500}, "c": {"600 K": 416, "900 K": 285}}, "undoped_conductivity_over_relaxation_time_1e18_per_ohm_m_s": {"600 K": 0.0048, "900 K": 0.12}, "undoped_conductivity_over_relaxation_time_by_axis_1e18_per_ohm_m_s": {"a": {"600 K": 0.0038, "900 K": 0.096}, "c": {"600 K": 0.0069, "900 K": 0.17}}, "undoped_carriers_of_each_sign_per_cm3": {"600 K": 3.5e+16, "900 K": 9.3e+17}, "fermi_level_above_the_conduction_band_bottom_eV": {"300 K": [-0.07, -0.01, 0.08, 0.32], "600 K": [-0.21, -0.09, 0.05, 0.31], "900 K": [-0.34, -0.2, 0.0, 0.29]}, "conductivity_mass_in_electron_masses": {"300 K": [0.31, 0.31, 0.32, 0.4], "600 K": [0.33, 0.33, 0.34, 0.41], "900 K": [0.36, 0.36, 0.36, 0.43]}, "seebeck_mass_in_electron_masses": {"300 K": [0.91, 0.93, 1.1, 1.1], "600 K": [1.0, 1.0, 1.1, 1.1], "900 K": [1.1, 1.1, 1.1, 1.1]}, "highest_power_factor_over_relaxation_time_1e10_W_per_m_K2_s": {"300 K": 14, "600 K": 39, "900 K": 66}, "doping_at_that_power_factor_per_cm3": {"300 K": 1e+20, "600 K": 3e+20, "900 K": 4e+20}, "seebeck_coefficient_at_that_power_factor_microvolt_per_K": {"300 K": -119, "600 K": -138, "900 K": -148}, "gap_of_these_bands_eV": 0.84}, "structure": {"cell": {"a": 3.887, "c": 11.529}, "sites": [["Na", "2b", "1/3", "2/3", 0], ["Sn", "2a", 0, 0, 0.2215], ["P", "2b", "1/3", "2/3", 0.3353]], "relaxed_in": "r²SCAN+rVV10", "starting_structure": "a calculated one from the Materials Project"}, "ground_state": {"method": "r²SCAN+rVV10", "program": "dft", "energy_above_hull_meV_per_atom": 0, "magnetic_order": "none"}, "notes_on_the_results": {"notes": ["The undoped crystal's own electrons and holes change the coefficient by 10 μV/K or more up to 10¹⁸ per cm³ at 900 K, and the second set's often at heavier doping and lower temperature too. Those values hang on the gap, and on giving electrons and holes the same relaxation time. r²SCAN usually makes a gap too narrow. HSE06 gives these bands a gap of 1.04 eV.", "The bands have a gap of 0.84 eV, against a gap of 0.87 eV without spin–orbit coupling.", "Within 0.3 eV of their bottom, the conduction bands have minima at a point near k = (0.39, 0, 0) (6 valleys, in one spin–orbit branch) and at a point near k = (0.39, 0, 0) (6 valleys, in one spin–orbit branch, 0.04 eV higher). Here k is in the reciprocal axes of the conventional cell. Valleys with a barrier of under 15 meV between them count as one. Where the coupling parts the spins, a valley that is named for a point may lie beside it. Where two bands cross, the interpolation can make the crossing look like a valley.", "The sums count the calculated bands' states within 1.2 eV of the band edges, with BoltzTraP2's limit on the Fermi function's argument (fd._FD_XMAX) set to 60. For the second set, our script finds the mean squared velocity at each energy in bins of 0.005 meV, on up to eight randomly shifted k-meshes.", "BoltzTraP2 interpolated the bands from 528 k-points that symmetry leaves distinct, and misses further points near the edges by about 1 meV. The crystal's lattice planes lie up to 11.5 Å apart, so each k-point near a band edge was put on a line of 16 across the zone, at right angles to those planes. As a check, the sums were repeated with lines of half as many, and with a Fourier series that is smoother from one line to the next, each time with other random shifts. That changes the given tables of Seebeck coefficients and conductivities by 2% or less, with a coefficient's size taken as at least 86 μV/K and at most 500.", "The undoped values hang on the gap, and the coefficient above all on the assumption that electrons and holes have the same relaxation time. At 600 K they hold only for a perfect crystal, since a real one's defects can outnumber so few carriers. At 300 K so few carriers cross the gap that they aren't given.", "The remaining notes are on the crystal's structure and ground state.", "At its size, the gap in r²SCAN+rVV10 is typically 20 to 40% too narrow, by our tests, and can be under half the real one."]}, "run_times": {"this_property": ["r²SCAN single point, 2 runs (6 atoms): 7 s (72 k-points) and 8 s (400 k-points) on 4 vCPUs (AMD EPYC).", "r²SCAN single point with band energies, 3 runs (6 atoms, 192 k-points): from 7 s (bands at 14 k-points) to 18 s (bands at 92 k-points) on 4 vCPUs (AMD EPYC), summing to 34 s.", "r²SCAN+SOC single point with band energies, 3 runs (6 atoms, 192 k-points): from 7 s (bands at 104 k-points) to 21 s (bands at 95 k-points) on 16 vCPUs, summing to 40 s.", "r²SCAN+SOC single point with band energies, 2 runs (6 atoms, 192 k-points): 89 s (bands at 167 k-points) and 1.9 min (bands at 166 k-points) on 4 vCPUs (Intel Xeon).", "BoltzTraP2, band interpolation and Boltzmann transport, 3 runs (6 atoms, 16 bands): from 23 s (452 irreducible k-points) to 24 s (528 irreducible k-points) on 4 vCPUs (AMD EPYC), summing to 70 s.", "BoltzTraP2, band interpolation and search for valleys (6 atoms, 16 bands, 201 irreducible k-points): 3 s on 4 vCPUs (AMD EPYC).", "Together these used 32 vCPU-minutes."]}}